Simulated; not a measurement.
{"film": "amorphous In–Zn oxide (In:Zn = 1:3)", "defect": "an added O₂ molecule", "series": "O₂ molecules in amorphous In–Zn oxide (In:Zn = 1:3), from site to site", "method": "Plane-wave PAW DFT in our DFT code, at the one k-point (¼, ¼, ¼) and at the film's own fixed lattice. r²SCAN found the structures, with the middle of a smooth cutoff at 330 eV in the searches and then at 540 eV. HSE06, DD-PBE0 and HISS are single points at those structures, at 510 eV. DD-PBE0 has 1/ε∞ = 0.252 of exact exchange, by the film's calculated ε∞, and HISS is a double range-separated hybrid. An even number of electrons was relaxed without spin, and then tested for a lower magnetic state in r²SCAN, but not in the hybrids. \"HSE06, relaxed\" is no single point, but has each structure converged again in HSE06. At each charge DFT relaxed starting structures about the site. Where a first round of those gave a form of the wanted sort, with an even number of electrons, a learned potential proposed more. The lowest form of that sort was taken, which needn't be the lowest in the cell. Where hops were searched, it then settled, step by step, into any lower minimum that it reaches with its charge kept, either over less than 0.2 eV or, if that minimum is no hop away, by a way no higher than its lowest hop. The film wasn't annealed about it. The two added O stay bonded: as a molecule at 0, a superoxide at −1 and a peroxide at −2. Unlike other even forms, the molecule was relaxed with spin, as a triplet, and has to keep at least 1.4 of its spin of 2 on its own atoms. Two separate added O may lie lower, and so may the charge −4, as two oxide ions. The first starts lay within about 3.5 Å of the chosen O, and were followed wherever they relaxed to. No dispersion correction was added, which would lower a molecule's energy in the film. Its turning and rattling are treated as harmonic vibrations, which is crude in a wide void. A formation energy has the Fermi level at the same method's conduction edge, counts O from ½O₂ at rest, and has Kumagai and Oba's correction for a charge's images. A level (q/q′) is the Fermi level at which those charges' lowest forms tie. Unless they say otherwise, levels are counted from the same method's conduction edge in the perfect cell, with its atoms at rest, so a positive one is in the band. The valence edge is that cell's highest filled level, and a level under it means that the holes would rather be in the band. Two charges' forms may lie at different places, and what is calculated from both then includes the energy of that move. The edges are from a 2×2×2 mesh through Γ. Electrons that spread over more than a quarter of the atoms are the band's, and give no value. Atoms' charges and spins, lengths and harmonic wavenumbers are r²SCAN's, the last with all but the defect's own atoms held. A free energy adds the ideal gases, those atoms' modes and an O₂'s spin states, less the chosen O's three modes for each O of the film that those atoms include or replace, and no other change in the film's vibrations or edges. To see whether the glass itself had relaxed, each of r²SCAN's forms was undone and relaxed, which can miss a gain. A form one hop away wasn't, and may include one. It's the end of a hop that was recorded, and others may end lower. In, Ga and Zn count as bonded to O, F or N within 2.65, 2.35 and 2.5 Å, and to Cl within 0.35 more. Two anions are bonded within 2.1 Å, or 2.3 with Cl. A metal's count of O leaves out an added O₂. Its bond to O is broken or made if it passes that length by 0.15 Å on both sides. Coordinates are in Å from the middle of the defect's anions, or from the O that has most of a lone hole, as are a form's distances to the chosen site and to other forms. The film's change leaves out any atom that is added or taken out, with its bonds.", "film's_making": "The film is modelled by 7 cubic, periodic and stoichiometric cells of 153 atoms, with no surface and no hydrogen of their own. A learned potential cooled each from a melt, at 30 K/ps from 1,900 to 700 K, at no pressure. Most compositions were cooled more slowly, but those like this one then tend to crystallise. 3 more of this film's cells were dropped for beginning to crystallise. r²SCAN relaxed the cells to zero pressure, though a cube keeps a shear stress of about 1 GPa, and aged them: it put a vacancy (neutral, and +2) or a proton at each O, or a hydride beside each metal atom, relaxed, undid that and relaxed again, and kept any form that was over 0.04 eV lower with no O–O or metal–metal bond. A wider search can still find lower ones. A sputtered or ALD film isn't made so, and its structure may differ.", "known_errors": "At 30 sites of ten such defects in three compositions, r²SCAN's search was repeated with up to twice the starts and other random shakes. Of their 55 forms, 51 kept their energy within 0.05 eV. The other four differed by 0.3 to 0.5 eV (20 to 35% of r²SCAN's mean gap), two each way, so a search can miss a lower form. In cells four times as large, relaxed again in r²SCAN at the lower cutoff and with no new search, 55 formation energies moved by 0.13 eV, and 39 levels by 0.12 (root mean squares; both about 9% of that gap). Those of charged added O, of two holes and of two trapped electrons moved by up to 0.5. At the same structures, 16 r²SCAN levels differed in VASP by 0.04 eV, and 47 formation energies by 0.08 (root mean squares; 3 and 6% of that gap). From each method's conduction edge, 27 two-electron levels of added O, and of N, F or Cl in an O's place, lay on average 0.60 eV higher in r²SCAN than in the RPA with G₀W₀'s edge, and 0.42 higher in HSE06 (20 and 14% of G₀W₀'s gap). DD-PBE0's and HISS's differed from the RPA's by 2 and 4% of it (root mean squares).", "lab_check": "No energy or level of this defect in an amorphous film was compared with a measurement, so those and their trends with composition are unchecked. We found no sound measured energy of a peroxide of In, Ga or Zn. In crystals, the enthalpies of making Li₂O₂, SrO₂ and BaO₂ from their metals' oxides and O₂ were compared with measured ones, at 298 K and with r²SCAN's harmonic modes. HSE06's were too high by 0.29 eV for each added O (a root mean square; 49% of their size), which misses our bar of 0.2 eV, DD-PBE0's by 49%, HISS's by 41% and r²SCAN's by 27%. HSE06's changes between metals were off by 17% of the measured changes, within our bar of 50%. HSE06's gap of amorphous InGaZnO₄ is 21% under measured ones, and DD-PBE0's and HISS's are 8 to 9% over.", "cell": {"atoms": "In18 Zn54 O81", "side_Å": 12.27, "film's_density_g/cm³": 6.03}, "site": "cell 2, site 117, an O that was chosen beside its cell's widest void", "cell's_gap_eV": {"r²SCAN": 0.87, "HSE06": 1.97, "DD-PBE0": 2.68, "HISS": 2.86, "HSE06, relaxed": 2.02}, "calculated_static_permittivity_in_the_correction": 13.3, "charges": [{"charge": "0", "starting_structures": "22, of which 12 shared their charge with a band, or had another spin on the molecule", "it_is": "a triplet O₂ molecule", "bonds": ["O–O at 1.229 Å"], "its_anions": [{"atom": "O", "its_metals_(and_how_many_O_each_has)": "Zn at 2.36 Å (4 O)", "Bader_charge_e": -0.19, "spin": 0.75}, {"atom": "O", "its_metals_(and_how_many_O_each_has)": "Zn at 2.31 Å (4 O)", "Bader_charge_e": -0.09, "spin": 0.87}], "from_the_chosen_site_Å": 3.12, "film's_change": {"furthest_move": "Zn by 1.46 Å", "move_over_0.5_Å": "3 Zn and 2 O", "bonds_broken": "2 Zn–O", "bonds_made": "1 In–O and 2 Zn–O"}, "atoms_within_3.5_Å_xyz": "O 0.44 -0.21 0.37; O -0.44 0.21 -0.37; O 0.10 -2.02 -1.56; Zn -2.06 1.62 0.48; Zn 2.19 1.18 1.15; O -1.70 0.69 2.10; O 0.19 1.15 -2.60; O 2.36 1.77 -0.71; Zn -1.89 -2.00 -1.33; In -0.22 -0.66 3.00; Zn 0.42 -0.77 -3.00; In 0.55 -3.09 0.09; O 1.92 -0.31 2.47; O -0.84 3.06 -0.15; O -0.14 -2.71 2.00; Zn -1.73 1.04 -2.74; O -2.91 1.33 -1.19; O -2.73 -2.15 0.41", "its_own_atoms'_wavenumbers_cm⁻¹": [1377, 256, 210, 171, 168, 127], "formation_energy_eV": {"r²SCAN": 1.86, "HSE06": 2.49, "DD-PBE0": 2.47, "HISS": 2.28, "HSE06, relaxed": 2.44}, "to_add_for_a_free_energy_eV": {"against": "0.2 bar of O₂", "100 °C": 0.65}}, {"charge": "−1", "starting_structures": "14, of which 6 shared their charge with a band, or had another spin on the molecule", "it_is": "a superoxide ion", "bonds": ["O–O at 1.333 Å"], "its_anions": [{"atom": "O", "its_metals_(and_how_many_O_each_has)": "Zn at 2.05 Å (4 O), Zn at 2.40 Å (4 O)", "Bader_charge_e": -0.38, "spin": 0.49}, {"atom": "O", "its_metals_(and_how_many_O_each_has)": "Zn at 2.27 Å (4 O), In at 2.50 Å (4 O), In at 2.55 Å (6 O)", "Bader_charge_e": -0.48, "spin": 0.35}], "from_the_chosen_site_Å": 3.12, "film's_change": {"furthest_move": "O by 1.61 Å", "move_over_0.5_Å": "2 O and 2 Zn", "bonds_broken": "1 In–O and 2 Zn–O", "bonds_made": "1 In–O and 1 Zn–O"}, "atoms_within_3.5_Å_xyz": "O -0.51 0.17 -0.39; O 0.51 -0.17 0.39; Zn -1.66 1.72 0.29; O 0.33 -1.87 -1.78; Zn 2.06 1.37 1.01; In 0.76 -2.63 0.05; Zn -1.64 -1.71 -1.38; O -1.58 0.97 2.04; In -0.07 -0.41 2.86; O 0.36 1.42 -2.69; Zn 0.59 -0.49 -3.08; O 2.09 -0.06 2.39; O 0.00 -2.51 1.95; O -2.58 -1.92 0.32; O 2.48 2.00 -0.78; Zn -2.86 -0.52 1.57; O -0.68 3.33 -0.26; O -2.77 1.60 -1.27; Zn -1.56 1.29 -2.81", "its_own_atoms'_wavenumbers_cm⁻¹": [1108, 434, 276, 239, 210, 168], "formation_energy_eV": {"r²SCAN": 1.25, "HSE06": 1.49, "DD-PBE0": 1.15, "HISS": 0.71, "HSE06, relaxed": 1.44}, "of_which_the_images'_correction_in_r²SCAN_eV": 0.09, "to_add_for_a_free_energy_eV": {"against": "0.2 bar of O₂", "100 °C": 0.71}}, {"charge": "−2", "starting_structures": "39", "it_is": "a peroxide ion", "bonds": ["O–O at 1.476 Å"], "its_anions": [{"atom": "O", "its_metals_(and_how_many_O_each_has)": "Zn at 1.91 Å (3 O), Zn at 2.10 Å (4 O)", "Bader_charge_e": -0.7}, {"atom": "O", "its_metals_(and_how_many_O_each_has)": "Zn at 2.17 Å (3 O), In at 2.26 Å (6 O), In at 2.34 Å (4 O)", "Bader_charge_e": -0.72}], "from_the_chosen_site_Å": 3.18, "film's_change": {"furthest_move": "O by 1.67 Å", "move_over_0.5_Å": "2 O and 2 Zn", "bonds_broken": "1 In–O and 2 Zn–O", "bonds_made": "1 In–O and 2 Zn–O"}, "atoms_within_3.5_Å_xyz": "O -0.57 0.11 -0.46; O 0.57 -0.11 0.46; Zn -1.46 1.72 0.07; In 0.85 -2.39 0.00; Zn -1.49 -1.51 -1.41; Zn 2.04 1.43 0.84; O 0.51 -1.76 -1.90; In -0.01 -0.26 2.64; O -1.55 1.19 1.92; O 0.03 -2.48 1.88; Zn -2.77 -0.34 1.41; O -2.59 -1.83 0.24; O 2.21 0.06 2.31; Zn 0.67 -0.31 -3.15; O 0.42 1.61 -2.84; O 2.55 2.13 -0.91", "its_own_atoms'_wavenumbers_cm⁻¹": [877, 554, 362, 351, 284, 205], "highest_filled_Kohn–Sham_level,_where_it's_over_the_valence_edge_and_lies_at_the_defect,_from_the_conduction_edge_eV": {"r²SCAN": -0.39, "HSE06, relaxed": -1.49}, "formation_energy_eV": {"r²SCAN": 0.93, "HSE06": 0.93, "DD-PBE0": 0.29, "HISS": -0.31, "HSE06, relaxed": 0.87}, "of_which_the_images'_correction_in_r²SCAN_eV": 0.4, "to_add_for_a_free_energy_eV": {"against": "0.2 bar of O₂", "100 °C": 0.76}}], "between_the_charges'_forms_in_r²SCAN_Å": {"0 and −1": 0.3, "0 and −2": 0.5, "−1 and −2": 0.2}, "levels_from_the_conduction_edge_eV": {"(0/−2)": {"r²SCAN": -0.47, "HSE06": -0.78, "DD-PBE0": -1.09, "HISS": -1.3, "HSE06, relaxed": -0.78}, "(0/−1)": {"r²SCAN": -0.61, "HSE06": -1.0, "DD-PBE0": -1.32, "HISS": -1.57, "HSE06, relaxed": -0.99}, "(−1/−2)": {"r²SCAN": -0.32, "HSE06": -0.56, "DD-PBE0": -0.87, "HISS": -1.02, "HSE06, relaxed": -0.58}}, "correlation_energy_U,_the_second_electron's_level_less_the_first's_eV": {"r²SCAN": 0.29, "HSE06": 0.44, "DD-PBE0": 0.45, "HISS": 0.55, "HSE06, relaxed": 0.42}, "stablest_of_these_charges_at_the_conduction_edge,_before_any_hop": {"r²SCAN": "−2", "HSE06": "−2", "DD-PBE0": "−2", "HISS": "−2", "HSE06, relaxed": "−2"}, "those_methods_agree_on_it": true, "notes": ["At charge 0, the film doesn't go back once the defect is undone, but in r²SCAN stays 0.17 eV over where it began."], "note_on_the_runs": "A run of rough relaxations has up to four, with the time of all and the steps of the longest.", "run_times": ["rough r²SCAN relaxations of a search, in our DFT code, 8 runs (153 to 155 atoms): 42 to 1,300 s each on 8 vCPUs (AMD EPYC, Intel Xeon).", "rough r²SCAN relaxations of a search, in our DFT code, 30 runs (153 to 155 atoms): 100 to 1,078 s each on 4 vCPUs (AMD EPYC, Intel Xeon).", "relaxations with a learned potential, and not DFT (155 atoms): 7 s on one shared H100.", "r²SCAN relaxation and single point, in our DFT code (155 atoms): 833 s on 16 vCPUs (Intel Xeon).", "single points in HSE06, DD-PBE0, HISS, with the search for lower states, in our DFT code, 3 runs (155 atoms): 36 to 442 s each on one H100.", "HSE06 relaxation and single point, in our DFT code, 3 runs (155 atoms): 30 to 77 s each on one H100.", "r²SCAN force constants by finite differences, in our DFT code, 4 runs (153 to 155 atoms): 314 to 1,585 s each on 8 vCPUs (AMD EPYC, Intel Xeon).", "r²SCAN relaxation and single point, in our DFT code, 5 runs (153 to 155 atoms): 154 to 304 s each on 8 vCPUs (AMD EPYC, Intel Xeon).", "the molecule O₂ in each method, in our DFT code (2 atoms): 72 s on one H200.", "r²SCAN relaxation and single point, in our DFT code (153 atoms): 11 s on one H200.", "single points in HSE06, DD-PBE0, HISS, with the search for lower states, in our DFT code (153 atoms): 33 s on one H200.", "HSE06 relaxation and single point, in our DFT code (153 atoms): 19 s on one H200.", "single points in r²SCAN, HSE06, DD-PBE0, HISS, with the search for lower states, in our DFT code (153 atoms): 89 s on one H200.", "single points in HSE06, with the search for lower states, in our DFT code (153 atoms): 28 s on one H200."]}